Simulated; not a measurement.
{"formula": "RbKHgF6", "space_group": "P3m1", "property": "magnetic ground state among collinear orders", "method": {"name": "r²SCAN", "program": "dft", "known_error": "On insulators without a U in our tests, it told rightly whether a magnet has a net moment or is an antiferromagnet in 124 of 135, missed measured ordered moments by 0.4 μB on average, and gave an order to 9 of 22 that really have none. Its competing phases and elements may have used any of our builds. Put on one zero, their energies agreed within 0.13 meV per atom in nine of ten, but about one magnetic run in fifty ended in another state."}, "notes": ["The moments are spins alone, and a site's is that within a sphere whose radius is about 0.4 of its atom's shortest bond.", "A label such as F1 counts that element's sites, in the structure's order.", "The values with spin–orbit coupling rest on a further run, with no atom moved and the spins started along c. All the others leave it out.", "The gap of a halide in r²SCAN is typically 25 to 35% too narrow, by our tests."], "caution": "Some of these results are doubtful; see the notes after them.", "values": {"magnetic_order": "antiferromagnetic", "kind_of_order_is_decided_in_this_method": true, "net_moment_μB_per_formula_unit": 0.0, "site_moments_μB": {"Hg": [0.57, -0.57], "F1": [0.23, -0.23], "F2": [0.23, -0.23]}, "with_spin_orbit": {"sizes_of_spin_moments_μB": {"Hg": 0.57, "F": 0.23}}, "without_it_on_the_same_k_points": {"sizes_of_spin_moments_μB": {"Hg": 0.57, "F": 0.23}}, "list_of_orders": [{"order": "the ground state's order (spins opposed in none of the Hg–Hg pairs at 4.67 Å and 2/3 at 6.03 Å)", "energy_meV_per_magnetic_atom": -8.9}, {"order": "spins opposed in all of the Hg–Hg pairs at 4.67 Å and 2/3 at 6.03 Å", "energy_meV_per_magnetic_atom": -8.8}, {"order": "parallel spins", "energy_meV_per_magnetic_atom": 0}, {"order": "spins opposed in all of the Hg–Hg pairs at 4.67 Å and none at 6.03 Å", "energy_meV_per_magnetic_atom": 0.5}]}, "structure": {"cell": {"a": 6.025, "c": 4.679}, "sites": [["Rb", "1a", 0, 0, 0], ["K", "1b", "1/3", "2/3", 0.4429], ["Hg", "1c", "2/3", "1/3", 0.7233], ["F", "3d", 0.4952, 0.5048, 0.9502], ["F", "3d", 0.835, 0.165, 0.4871]], "relaxed_in": "r²SCAN", "starting_structure": "a calculated one from the Alexandria database"}, "ground_state": {"method": "r²SCAN", "program": "dft", "energy_above_hull_meV_per_atom": 3}, "notes_on_the_results": {"notes": ["By their coarse meshes of k-points, the list's energies can be several meV off.", "The crystal's relaxation began in space group P3 with 9 atoms in the primitive cell, and ended within 0.03 Å of the higher symmetry of space group P3m1.", "Spins are parallel out to 4.68 Å, and opposed in 2/3 of the Hg–Hg pairs at 6.03 Å and in 2/3 at 7.63 Å. The spins form alternating (100) layers, 5.2 Å apart.", "This is the lowest state found from five collinear starts. The list's distances and energies, per Hg, are from rougher runs with fewer k-points, on the structure relaxed from parallel spins. With the two compared states relaxed and with the full k-points, this state lies 9.2 meV per Hg below parallel spins. The list leaves out the state without moments, which lies at +489."]}}